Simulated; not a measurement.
{"formula": "YZr3Al8", "space_group": "P3m1", "property": "Bader charges", "method": {"name": "r²SCAN, with Bader's analysis of the density", "program": "our DFT code", "known_error": "In our tests on over 100 crystals, our DFT code's and VASP's mean charges of an element differed by 0.01 e in the median, and by about 0.3 e at most, in perchlorates, where our DFT code's match a calculation with all the electrons."}, "notes": ["Sites are numbered by element in the order of the structure's list, and are given only where an element's atoms differ by 0.05 e or more.", "A Bader charge is not an oxidation state: in a salt it's usually smaller, and in an alloy it also counts how the atoms share the space.", "Our own script averages the atoms' charges, and gives any maximum of the density on a bond between two like atoms of a non-metal or metalloid to those atoms.", "Electrons between the atoms, as in an electride, count as an atom's unless the density has a maximum there."], "structure": {"cell": {"a": 5.33, "c": 8.876}, "sites": [["Y", "1a", 0, 0, 0], ["Zr", "1a", 0, 0, 0.3714], ["Zr", "1b", "1/3", "2/3", 0.5001], ["Zr", "1b", "1/3", "2/3", 0.8615], ["Al", "1c", "2/3", "1/3", 0.4359], ["Al", "1c", "2/3", "1/3", 0.9333], ["Al", "3d", 0.4962, 0.5038, 0.1907], ["Al", "3d", 0.8369, 0.1631, 0.6801]], "relaxed_in": "r²SCAN", "starting_structure": "a calculated one from the Alexandria database"}, "values": {"mean_charges_e": {"Y": 1.37, "Zr": 0.97, "Al": -0.54}, "charges_of_unlike_sites_e": {"Al1": -0.35, "Al2": -0.54, "Al3": -0.57, "Al4": -0.56}, "mean_basin_volumes_Å3": {"Y": 15.9, "Zr": 17.8, "Al": 18.6}}, "ground_state": {"method": "r²SCAN", "program": "our DFT code", "energy_above_hull_meV_per_atom": 24, "magnetic_order": "none"}, "run_times": {"this_property": ["Our DFT code, r²SCAN single point with Bader charges (12 atoms, 450 k-points): 25 s on 4 vCPUs (AMD EPYC)."]}}